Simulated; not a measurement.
{"material": "amorphous SiO₂/largely crystalline HfO₂ with an oxide layer of 50% Be and 50% P", "family": "dipole layers between amorphous silica and largely crystalline hafnia", "design": {"dopant": "Be", "codopant": "P", "share": 50}, "added_cations_1e14_per_cm2": {"Be": 3.63, "P": 3.63}, "method": "Learned potentials made this structure. NEP89 quenched the two films, and PET-MAD relaxed them, and then, with every mass set to 25 u, melted the middle of the stack at 5000 K, held it at 3200 K for 4.5 ps, cooled it to 1400 K in 9 ps and then to 100 K, and relaxed it. r²SCAN at 500 eV (PAW, Γ point, dipole correction) then relaxed it for up to 12 steps, towards 0.12 eV/Å. Atoms tagged 0 stayed where the potentials put them, and those tagged 2 moved as one body. The undoped stacks' and crystalline oxides' values were calculated beforehand in the DFT code, with the same PAW files. A threshold shift is the vacuum step of a blank, which is the same stack with a layer of HfO₂, less this stack's. In trials with P alone, no chain of bonds joined the silica to the hafnia in 3 of 16 cells. The shift of such a cell is that of two separate faces with the oxide between them, and not of a bonded gate stack.", "check_against_measurements": "This method missed its check: for six elements, differences between mean shifts were 0.32 V off, where 0.25 was allowed and predicting no change gives 0.44. That supports a large change's direction, and not its size. The other quantities are unchecked. No measured shift was compared for Be. No measured shift was compared for P.", "limits": "There is no silicon channel, gate metal or fixed charge, and the layer was put at the interface by hand. The potentials have no explicit long-range electrostatics. PET-MAD's energies favour large dipoles more than r²SCAN's do, so it probably exaggerates differences between layers. The slab's free faces can set its gap. The melt's height is fixed by an assumed volume for each oxide, which the added thickness mostly repeats.", "note": "This is one small glass. Its step scatters from glass to glass by 0.6 to 1.2 V, depending on the layer, so only the mean of many is a prediction. A state's shares are as the DFT code divides it among the atoms, and another division would give other shares.", "zero_of_the_shifts": "The blank only adds HfO₂ to HfO₂, which should shift nothing, yet its vacuum step lies 0.26 ± 0.05 V from that of the stack with no layer, for an unknown cause. So the zero of these shifts is unsure by about that much, and those from the blank were mostly more negative than the measured ones. This layer's mean shift is negative from the blank and positive from the stack with no layer, so the calculation doesn't show which way it moves a threshold.", "threshold_shift_of_all_cells_V": {"mean": -0.254, "standard_error": 0.106, "cells": 126, "mean_from_the_stack_with_no_layer": 0.026}, "r2SCAN": {"vacuum_step_hafnia_less_silica_eV": -2.22, "slab_gap_eV": 4.093, "highest_filled_state_shares": {"O": 0.95, "Si": 0.03, "Hf": 0.0, "Be": 0.02, "P": 0.0}, "lowest_empty_state_shares": {"O": 0.39, "Si": 0.0, "Hf": 0.61, "Be": 0.0, "P": 0.0}, "threshold_shift_V": 0.58, "largest_force_left_eV_per_angstrom": 0.049, "dopants": {"Be": {"effective_coordination_number": 3.35, "oxygen_bond_angstrom": 1.59, "share_of_its_oxygens_on_Si": 0.07, "share_of_its_oxygens_on_Hf": 0.71}, "P": {"effective_coordination_number": 3.93, "oxygen_bond_angstrom": 1.543, "share_of_its_oxygens_on_Si": 0.0, "share_of_its_oxygens_on_Hf": 0.73}}, "Si_O_Si_bridges": 47, "oxygens_on_one_Si": 2, "O_O_bonds": 0}, "HSE06_on_that_structure": {"vacuum_step_hafnia_less_silica_eV": -2.334, "slab_gap_eV": 5.233}, "structure_from_the_learned_potentials": {"cell_angstrom": [10.5, 10.5, 29.0], "elements": "O O Si O Si O Si O O O O Si O Si O O Si O O O O O O Si O O O O Si O O O Si Si Si O O Si O O Si O Si O O Si Si O O Si O Si Si O Si Si O O O O O O O O O O O Si O O Si Si O O Hf Hf O O O Hf Hf O O O O Hf Hf O Hf O Hf Hf O O O O O O O Hf Hf O O O O O O O O O Hf Hf O O O Hf Hf O O Hf O Hf O O O O Hf O Hf Hf O Hf Hf O O O O O Hf O Hf O O O Be O O Be P Be O O O O O P Be O O O O P O O O P", "tags": "0000110011101101010100000011000010000101101100111010111101000110010010101112212211121221222121112122111121111221121212222122211122211222121212211111111111111111111111", "positions_angstrom": [[2.664, 7.051, 7.474], [5.564, 3.476, 7.945], [6.219, 0.589, 6.975], [2.446, 10.055, 8.885], [4.167, 4.133, 11.81], [9.818, 8.349, 11.683], [6.163, 3.412, 6.444], [1.375, 8.033, 5.441], [7.095, 9.234, 13.784], [6.654, 6.695, 10.135], [6.834, 2.817, 16.508], [8.824, 4.387, 7.262], [4.796, 5.654, 11.891], [6.11, 1.869, 12.12], [7.292, 1.156, 8.087], [0.517, 5.695, 11.398], [5.41, 6.345, 5.951], [4.099, 7.12, 9.828], [6.736, 7.254, 5.642], [0.155, 10.189, 10.032], [0.376, 8.959, 7.692], [8.032, 5.595, 7.942], [9.531, 3.603, 8.503], [0.558, 3.048, 8.525], [3.46, 4.846, 8.523], [6.916, 9.828, 6.24], [5.076, 3.044, 12.643], [6.241, 1.558, 10.499], [0.179, 8.973, 6.094], [4.008, 6.889, 5.257], [3.392, 2.081, 8.545], [5.607, 4.732, 5.627], [0.986, 4.099, 11.439], [7.649, 8.38, 6.432], [3.836, 6.4, 8.401], [9.908, 4.815, 6.122], [5.872, 1.86, 5.978], [9.493, 9.87, 11.118], [5.21, 6.528, 7.55], [1.185, 7.819, 9.925], [9.108, 2.09, 11.876], [7.77, 8.082, 8.043], [5.259, 6.962, 10.985], [9.254, 6.73, 9.797], [9.162, 8.438, 5.795], [3.307, 0.58, 7.923], [7.848, 6.788, 9.021], [9.582, 0.547, 12.258], [10.27, 3.224, 12.173], [0.934, 4.253, 6.016], [2.521, 4.096, 12.083], [4.21, 3.451, 8.809], [7.573, 1.049, 9.71], [5.539, 0.466, 12.677], [1.078, 9.238, 9.113], [5.645, 9.403, 13.144], [0.987, 2.714, 5.395], [4.49, 3.552, 10.357], [1.383, 4.032, 7.546], [1.86, 5.415, 5.383], [4.829, 0.07, 7.671], [1.139, 3.308, 10.011], [8.784, 2.008, 10.266], [2.594, 0.757, 6.468], [7.766, 3.491, 6.463], [7.638, 2.332, 12.572], [0.278, 0.039, 5.587], [2.464, 6.873, 5.854], [5.385, 8.281, 11.935], [0.528, 1.597, 7.776], [10.471, 7.113, 10.764], [1.073, 1.298, 6.246], [4.985, 6.75, 19.923], [2.276, 3.534, 19.681], [8.69, 5.183, 19.627], [2.45, 8.661, 23.322], [0.98, 8.664, 21.929], [7.708, 6.671, 15.828], [8.951, 8.672, 21.722], [2.452, 1.66, 23.322], [8.558, 8.539, 19.614], [7.572, 10.419, 19.642], [3.087, 2.196, 17.509], [1.304, 10.413, 23.743], [6.542, 0.284, 16.699], [2.451, 5.158, 23.32], [10.368, 3.411, 22.207], [6.798, 8.273, 18.475], [7.705, 5.163, 23.306], [3.749, 6.91, 23.692], [5.114, 6.912, 22.217], [6.15, 3.415, 18.426], [3.748, 10.411, 23.697], [10.185, 3.139, 20.101], [1.621, 5.451, 15.206], [1.6, 7.588, 16.612], [8.951, 1.662, 21.724], [4.635, 7.303, 16.254], [0.983, 5.16, 21.924], [5.112, 10.412, 22.219], [3.576, 5.26, 19.547], [4.519, 4.696, 15.257], [4.016, 9.244, 17.861], [10.08, 7.037, 20.069], [3.697, 8.666, 21.736], [6.964, 5.448, 18.236], [10.422, 4.996, 18.567], [2.39, 6.923, 19.869], [4.858, 3.578, 20.091], [6.226, 8.663, 21.923], [5.115, 3.411, 22.216], [3.54, 1.848, 19.627], [2.268, 0.312, 19.778], [6.229, 1.66, 21.93], [1.588, 2.626, 15.778], [10.37, 6.912, 22.205], [3.096, 8.924, 19.675], [9.002, 6.915, 23.675], [6.558, 10.41, 23.741], [7.704, 8.663, 23.308], [8.954, 5.164, 21.721], [2.919, 4.22, 16.306], [1.304, 3.412, 23.743], [9.0, 10.415, 23.685], [3.7, 1.659, 21.736], [4.726, 10.275, 20.15], [5.849, 10.062, 18.449], [7.714, 3.336, 19.653], [7.706, 1.661, 23.312], [10.366, 10.415, 22.209], [3.749, 3.407, 23.692], [3.365, 8.825, 15.784], [8.895, 1.535, 19.599], [6.229, 5.163, 21.922], [6.559, 3.415, 23.737], [1.307, 6.909, 23.738], [2.334, 5.411, 17.831], [8.999, 3.413, 23.678], [0.922, 6.859, 18.479], [3.7, 5.158, 21.736], [5.77, 5.822, 16.304], [0.982, 1.663, 21.927], [6.56, 6.914, 23.736], [5.333, 1.612, 18.595], [0.786, 3.848, 19.304], [4.643, 4.652, 17.735], [7.636, 6.841, 20.204], [7.972, 9.949, 14.759], [1.925, 1.45, 16.724], [6.402, 6.864, 19.21], [8.06, 10.067, 10.302], [8.18, 1.028, 15.106], [1.965, 7.841, 14.326], [9.374, 7.511, 17.618], [10.121, 6.93, 15.232], [7.548, 1.434, 16.42], [0.938, 10.42, 18.961], [0.837, 1.049, 17.727], [8.56, 1.502, 17.601], [8.786, 9.012, 15.738], [10.118, 10.429, 19.945], [8.902, 7.566, 16.119], [1.274, 8.883, 18.722], [2.452, 0.201, 16.007], [4.463, 9.252, 14.271], [1.219, 6.915, 15.262]]}, "structure_after_r2SCAN": {"cell_angstrom": [10.5, 10.5, 29.0], "elements": "O O Si O Si O Si O O O O Si O Si O O Si O O O O O O Si O O O O Si O O O Si Si Si O O Si O O Si O Si O O Si Si O O Si O Si Si O Si Si O O O O O O O O O O O Si O O Si Si O O Hf Hf O O O Hf Hf O O O O Hf Hf O Hf O Hf Hf O O O O O O O Hf Hf O O O O O O O O O Hf Hf O O O Hf Hf O O Hf O Hf O O O O Hf O Hf Hf O Hf Hf O O O O O Hf O Hf O O O Be O O Be P Be O O O O O P Be O O O O P O O O P", "tags": "0000110011101101010100000011000010000101101100111010111101000110010010101112212211121221222121112122111121111221121212222122211122211222121212211111111111111111111111", "positions_angstrom": [[2.664, 7.051, 7.474], [5.564, 3.476, 7.945], [6.219, 0.589, 6.975], [2.446, 10.055, 8.885], [4.206, 4.062, 11.804], [9.872, 8.318, 11.686], [6.163, 3.412, 6.444], [1.375, 8.033, 5.441], [7.332, 8.966, 13.519], [6.669, 6.622, 10.107], [7.025, 2.244, 16.317], [8.824, 4.387, 7.262], [4.845, 5.584, 11.89], [6.162, 1.772, 12.138], [7.292, 1.156, 8.087], [0.547, 5.658, 11.387], [5.41, 6.345, 5.951], [4.097, 7.077, 9.842], [6.736, 7.254, 5.642], [0.178, 10.162, 10.028], [0.376, 8.959, 7.692], [8.032, 5.595, 7.942], [9.531, 3.603, 8.503], [0.558, 3.048, 8.525], [3.46, 4.846, 8.523], [6.916, 9.828, 6.24], [5.081, 2.922, 12.61], [6.266, 1.467, 10.525], [0.179, 8.973, 6.094], [4.008, 6.889, 5.257], [3.392, 2.081, 8.545], [5.607, 4.732, 5.627], [1.016, 4.063, 11.432], [7.649, 8.38, 6.432], [3.836, 6.4, 8.401], [9.908, 4.815, 6.122], [5.872, 1.86, 5.978], [9.524, 9.829, 11.107], [5.21, 6.528, 7.55], [1.21, 7.788, 9.902], [9.141, 2.047, 11.87], [7.77, 8.082, 8.043], [5.284, 6.882, 10.953], [9.269, 6.73, 9.798], [9.162, 8.438, 5.795], [3.307, 0.58, 7.923], [7.867, 6.783, 9.013], [9.619, 0.508, 12.242], [10.308, 3.179, 12.171], [0.934, 4.253, 6.016], [2.558, 4.038, 12.067], [4.21, 3.451, 8.809], [7.596, 1.007, 9.703], [5.686, 0.353, 12.76], [1.093, 9.217, 9.104], [5.835, 9.249, 13.065], [0.987, 2.714, 5.395], [4.538, 3.528, 10.344], [1.383, 4.032, 7.546], [1.86, 5.415, 5.383], [4.829, 0.07, 7.671], [1.155, 3.285, 10.004], [8.795, 1.979, 10.267], [2.594, 0.757, 6.468], [7.766, 3.491, 6.463], [7.677, 2.29, 12.587], [0.278, 0.039, 5.587], [2.464, 6.873, 5.854], [5.421, 8.227, 11.842], [0.528, 1.597, 7.776], [10.504, 7.085, 10.752], [1.073, 1.298, 6.246], [5.177, 6.139, 19.714], [2.446, 2.938, 19.46], [8.865, 4.571, 19.408], [2.616, 8.043, 23.104], [1.146, 8.046, 21.71], [7.933, 6.165, 15.595], [9.116, 8.054, 21.503], [2.618, 1.041, 23.103], [8.745, 7.931, 19.397], [7.784, 9.833, 19.394], [3.291, 1.62, 17.29], [1.47, 9.794, 23.524], [6.841, -0.29, 16.513], [2.617, 4.539, 23.101], [10.534, 2.792, 21.988], [6.985, 7.666, 18.28], [7.871, 4.545, 23.088], [3.915, 6.292, 23.474], [5.28, 6.294, 21.998], [6.325, 2.819, 18.209], [3.914, 9.792, 23.479], [10.363, 2.559, 19.887], [1.865, 4.906, 14.975], [1.82, 7.005, 16.405], [9.117, 1.044, 21.506], [4.854, 6.753, 16.036], [1.149, 4.542, 21.705], [5.278, 9.793, 22.001], [3.756, 4.659, 19.326], [4.74, 4.164, 15.077], [4.218, 8.672, 17.642], [10.258, 6.435, 19.838], [3.862, 8.047, 21.518], [7.171, 4.858, 18.02], [10.603, 4.404, 18.347], [2.573, 6.316, 19.648], [5.023, 2.966, 19.874], [6.392, 8.044, 21.705], [5.281, 2.792, 21.998], [3.712, 1.251, 19.399], [2.474, -0.303, 19.588], [6.394, 1.042, 21.711], [1.755, 2.067, 15.59], [10.536, 6.294, 21.987], [3.297, 8.314, 19.455], [9.167, 6.297, 23.456], [6.724, 9.791, 23.523], [7.869, 8.045, 23.09], [9.12, 4.545, 21.503], [3.132, 3.649, 16.09], [1.47, 2.794, 23.525], [9.166, 9.796, 23.466], [3.866, 1.04, 21.517], [4.942, 9.639, 19.932], [6.063, 9.472, 18.223], [7.884, 2.727, 19.435], [7.872, 1.042, 23.094], [10.532, 9.796, 21.991], [3.914, 2.789, 23.474], [3.576, 8.301, 15.605], [9.108, 0.937, 19.382], [6.394, 4.545, 21.704], [6.725, 2.797, 23.519], [1.473, 6.291, 23.519], [2.517, 4.811, 17.608], [9.165, 2.795, 23.459], [1.111, 6.269, 18.25], [3.866, 4.539, 21.518], [6.002, 5.286, 16.105], [1.148, 1.044, 21.709], [6.726, 6.295, 23.518], [5.507, 1.01, 18.384], [0.96, 3.253, 19.07], [4.841, 4.084, 17.535], [7.825, 6.23, 20.002], [8.28, 9.51, 14.521], [2.098, 0.893, 16.529], [6.6, 6.262, 19.01], [8.095, 10.026, 10.286], [8.462, 0.556, 14.92], [2.216, 7.306, 14.116], [9.596, 6.993, 17.366], [10.363, 6.379, 14.997], [7.795, 0.896, 16.226], [1.142, 9.823, 18.764], [1.037, 0.502, 17.569], [8.807, 0.989, 17.399], [9.058, 8.481, 15.44], [10.321, 9.824, 19.739], [9.144, 7.044, 15.858], [1.475, 8.29, 18.512], [2.594, -0.366, 15.822], [4.756, 8.956, 14.267], [1.466, 6.368, 15.036]]}, "run_times": ["melt and quench of 2 cells with the learned potential PET-MAD, 64 runs (166 atoms): 2,256 to 5,092 s each on 4 vCPUs (AMD EPYC, Intel Xeon).", "r²SCAN relaxation, 126 runs (166 atoms): 120 to 810 s each on 16 vCPUs (AMD EPYC, Intel Xeon).", "HSE06 single point, 4 runs (166 atoms): 592 to 668 s each on 16 vCPUs (AMD EPYC, Intel Xeon)."]}